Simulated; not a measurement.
{"formula": "NbAsO4", "space_group": "P-1", "property": "one free layer's structure and bands, and the energy to peel it off the crystal", "method": {"name": "r²SCAN+rVV10, with HSE06 for the gap that is marked so", "program": "dft", "known_error": "In our tests its exfoliation energies lay within the wide scatter of measurements for three crystals and 35% under the one measurement for a fourth, the gaps of 11 monolayers were on average a fifth narrower than tunnelling spectra give on a substrate (which itself narrows them), and the ionisation energies of three dichalcogenides were within 0.15 eV of the usual values on a substrate, so that with the narrow gaps their affinities came out 0.4 to 0.6 eV too large, while wide-gap BN's ionisation energy was 1.5 eV too small. Those tests were all without HSE06."}, "notes": ["Here k is in the reciprocal vectors of the layer's cell.", "The layer's values leave out spin–orbit coupling.", "The layer was relaxed with about 14 Å of vacuum between its images, keeping its symmetry, and wasn't tested for distortions or unstable vibrations. Its cell is converged to about 0.3% by its stress, with any steps made between relaxations in fixed cells.", "The space group and the ground state are the bulk crystal's, as are the sizes of the errors in the later notes, though their warnings about the method hold for the layer too.", "The remaining notes are on the crystal's structure and ground state.", "The gap in r²SCAN+rVV10 is typically 20 to 30% too narrow, by our tests."], "caution": "Some of these results are doubtful; see the notes after them.", "values": {"exfoliation_energy_meV_per_Å2": 15.0, "exfoliation_energy_meV_per_atom": 32, "layer_band_gap_eV": 3.3, "layer_gap_is_direct": false, "layer_least_direct_gap_eV": 3.56, "layer_valence_top_at": "a point near k = (0.2, −0.17)", "layer_conduction_bottom_at": "k = (0.5, −0.5)", "layer_band_gap_hse06_eV": 4.22, "layer_ionisation_energy_eV": 6.72, "layer_electron_affinity_eV": 3.42, "layer_magnetic_order": "none", "layer_thickness_between_outermost_nuclei_Å": 4.13, "layer_strain_when_freed_percent": {"least": -0.4, "greatest": 0.0}, "layer_spacing_in_the_crystal_Å": 6.35, "shortest_contact_between_layers_Å": 3.27}, "structure": {"free_layer": {"layer_group_in_its_standard_setting": "c2/m11", "cell": {"a": 5.104, "b": 5.104, "gamma": 102.02}, "columns": ["element", "x", "y", "height_Å"], "atoms": [["Nb", 0.181, 0.819, -0.415], ["Nb", 0.819, 0.181, 0.415], ["As", 0.5807, 0.4193, -2.064], ["As", 0.4193, 0.5807, 2.064], ["O", 0.3667, 0.6333, -1.723], ["O", 0.9628, 0.0372, -1.204], ["O", 0.4732, 0.1552, -0.849], ["O", 0.8448, 0.5268, -0.849], ["O", 0.1552, 0.4732, 0.849], ["O", 0.5268, 0.8448, 0.849], ["O", 0.0372, 0.9628, 1.204], ["O", 0.6333, 0.3667, 1.723]], "relaxed_in": "r²SCAN+rVV10"}, "bulk_crystal": {"cell": {"a": 5.117, "b": 5.119, "c": 6.746, "alpha": 103.34, "beta": 101.06, "gamma": 102.23}, "sites": [["Nb", "2i", 0.1592, 0.2948, 0.435], ["As", "2i", 0.4726, 0.7996, 0.1759], ["O", "2i", 0.0974, 0.5318, 0.6898], ["O", "2i", 0.2003, 0.0206, 0.6316], ["O", "2i", 0.2737, 0.0304, 0.2296], ["O", "2i", 0.43, 0.6036, 0.3658]], "relaxed_in": "r²SCAN+rVV10", "starting_structure": "a calculated one from the Alexandria database"}}, "ground_state": {"method": "r²SCAN+rVV10", "program": "dft", "energy_above_hull_meV_per_atom": 40, "magnetic_order": "none"}, "notes_on_the_results": {"notes": ["Where the edges lie is less sure than the gap, since other valleys may come close.", "In HSE06, by the DFT code, at the same positions and without spin–orbit coupling, the layer's gap is 4.22 eV, indirect by 0.28 eV. The crystal's gap in HSE06 is 3.81 eV.", "The shortest contact between the crystal's layers is As–O, which may be partly a chemical bond, unlike those in the van der Waals crystals of our tests.", "The remaining notes are on the crystal's structure and ground state.", "Another structure of this formula, one built by analogy with a form of BiNbO₄, in space group P-1 too but with its atoms arranged differently, lies 18 meV per atom below the crystal."]}, "run_times": {"this_property": ["r²SCAN+rVV10 single point, 6 runs (12 atoms, 5×5×5 k-mesh): 5 to 14 s each on 16 vCPUs, summing to 41 s.", "r²SCAN+rVV10 single point, 2 runs (12 atoms, 25 k-points, cell with vacuum): 16 to 23 s each on 4 vCPUs (Intel Xeon).", "r²SCAN+rVV10 relaxation in a fixed cell, 5 runs (12 atoms, 25 k-points, cell with vacuum): from 6 s (5 steps) to 9 s (6 steps) on 16 vCPUs (AMD EPYC), summing to 40 s.", "r²SCAN+rVV10 single point with band energies, 3 runs (12 atoms, 25 k-points, cell with vacuum): from 6 s (bands at 44 k-points) to 10 s (bands at 70 k-points) on 16 vCPUs (AMD EPYC), summing to 22 s.", "HSE06 single point with band energies, 2 runs (12 atoms): 18 s (15 k-points, bands at 5 k-points, cell with vacuum) and 38 s (75 k-points, bands at 8 k-points) on 16 vCPUs (Intel Xeon).", "Together these used 45 vCPU-minutes."]}}